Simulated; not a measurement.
{"formula": "CsTlUCl6", "space_group": "P-31c", "property": "Bader charges", "method": {"name": "r²SCAN+U (U = 1 eV on uranium), with Bader's analysis of the density", "program": "our DFT code", "known_error": "In our tests on over 100 crystals, our DFT code's and VASP's mean charges of an element differed by 0.01 e in the median, and by about 0.3 e at most, in perchlorates, where our DFT code's match a calculation with all the electrons."}, "notes": ["A Bader charge is not an oxidation state: in a salt it's usually smaller, and in an alloy it also counts how the atoms share the space.", "Our own script averages the atoms' charges, and gives any maximum of the density on a bond between two like atoms of a non-metal or metalloid to those atoms.", "The values leave out spin–orbit coupling.", "The remaining notes are on the crystal's structure and ground state.", "The ground state's moments on uranium are the spins alone, without the orbital moments that spin–orbit coupling brings. The real moments on uranium, and their order, may be quite different, or they may vanish.", "In our tests on UO₂, CeO₂ and CeF₃, the gap in r²SCAN+U was about 1 to 3 eV too narrow (against the measured gaps in Chen and Kaltsoyannis, J. Phys. Chem. C 126, 11426, 2022; Lukens et al., Chemical Science, 2023; and Itoh et al., Journal of Luminescence, 2009).", "With spin–orbit coupling a gap in r²SCAN+U is usually too narrow, so it needn't be nearer the real one than the gap without.", "r²SCAN+U can choose the wrong magnetic order, or give one to a crystal that really has none."], "caution": "The crystal's structure or ground state is in some doubt; see the notes after the results.", "values": {"mean_charges_e": {"Cs": 0.9, "Tl": 0.81, "U": 2.43, "Cl": -0.69}, "mean_basin_volumes_Å3": {"Cs": 41.1, "Tl": 34.4, "U": 19.1, "Cl": 35.4}}, "structure": {"cell": {"a": 8.242, "c": 11.183}, "sites": [["Cs", "2c", "1/3", "2/3", 0.25], ["Tl", "2b", 0, 0, 0], ["U", "2d", "2/3", "1/3", 0.25], ["Cl", "12i", 0.0799, 0.3965, 0.6145]], "relaxed_in": "r²SCAN+U (U = 1 eV on uranium)", "starting_structure": "a calculated one from the Alexandria database"}, "ground_state": {"method": "r²SCAN+U", "program": "our DFT code", "energy_above_hull_meV_per_atom": 42, "magnetic_order": "ferromagnetic", "kind_of_order_is_decided_in_this_method": false}, "notes_on_the_results": {"notes": ["The basins leave out 7% of the cell, where the density is under 0.001 electrons per bohr³.", "The remaining notes are on the crystal's structure and ground state.", "The magnetic order is undecided, since the lowest states are too close to rank with confidence. The spins lie 7.3 Å or more apart and hardly couple, so they would be paramagnetic at all but the lowest temperatures.", "The gap depends on the order: in r²SCAN+U and on the same k-points, another state, with opposed spins and no net moment, has a gap that is 0.06 eV wider."]}, "run_times": {"this_property": ["Our DFT code, r²SCAN+U single point with Bader charges (18 atoms, 81 k-points, spin-polarised): 51 s on 16 vCPUs (Intel Xeon)."]}}